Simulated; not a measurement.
{"formula": "Rb3V2Br9", "space_group": "P6_3/mmc", "property": "magnetocrystalline anisotropy and orbital moments", "method": {"name": "r²SCAN with spin–orbit coupling, in the projected form, by second variation", "program": "dft", "known_error": "Our tests hardly cover such a crystal, and so don't give its error. r²SCAN has no unique form for spins that can tilt. On 60 random magnets with small cells, in the DFT code but with older PAW data and coarser k-meshes, the spin–orbit part in its multicollinear form, which we trust less, differed from the projected form's by a median of 21%, and had the other sign for 6. In the projected form, second variation came within 10% of self-consistent runs for 56 of the 58 of those that had both."}, "notes": ["These values belong to the calculated collinear order, which may well not be the real one, and another order would have others.", "None of the insulators with first-row d³ or high-spin d⁵ ions that we set against measurement had a measured anisotropy over 0.3 meV per magnetic atom. Where the calculated one was larger, PBE and r²SCAN have differed by as much as a factor of two or three.", "The anisotropy is for 0 K, and includes the dipolar energy. We haven't tested the orbital moments against measurements.", "An element's sites are numbered as they come in the structure.", "The remaining notes are on the crystal's structure and ground state.", "In our tests on five chlorides and bromides, the gap in r²SCAN with a U was up to 1.5 eV too narrow.", "r²SCAN+U+rVV10 can choose the wrong magnetic order, or give one to a crystal that really has none."], "caution": "Some of these results are doubtful; see the notes after them.", "values": {"anisotropy_constant_MJ_per_m3": -0.26, "anisotropy_energy_meV_per_magnetic_atom": -0.35, "easy_plane_at_right_angles_to": "c", "direction_is_clear_of_the_known_error": null, "spin_magnetisation_T": 0.11, "orbital_moments_μB": {"spins along c": {"V": 0.013, "Br1": 0.002, "Br2": 0.001}, "spins along a": {"V": -0.035, "Br1": 0.001, "Br2": 0.003}}}, "structure": {"cell": {"a": 7.358, "c": 18.409}, "sites": [["Rb", "2b", 0, 0, 0.25], ["Rb", "4f", "1/3", "2/3", 0.0733], ["V", "4f", "1/3", "2/3", 0.6572], ["Br", "6h", 0.5072, 0.0144, 0.25], ["Br", "12k", 0.1688, 0.3376, 0.5874]], "relaxed_in": "r²SCAN+U+rVV10 (U = 1 eV on V)", "starting_structure": "a calculated one from the Materials Project"}, "ground_state": {"method": "r²SCAN+U+rVV10", "program": "dft", "energy_above_hull_meV_per_atom": 0, "magnetic_order": "ferromagnetic", "kind_of_order_is_decided_in_this_method": false}, "notes_on_the_results": {"notes": ["These values may be far off, even in sign, since it is an insulator whose V has 2 of one spin's d orbitals, and none of the other's, over 80% full.", "Spin–orbit coupling is added to the collinear state by second variation. In r²SCAN the spin moments within atomic spheres are V 1.78 μB. This calculation leaves out the U, so its moments and gap differ from the ground state's. Without spin–orbit coupling, and on a rough k-mesh, the gap is about 0.4 eV.", "The spins come out lying in the plane at right angles to c. Along c they cost 0.352 meV per magnetic atom more, so K = −0.261 MJ/m³.", "In meV per magnetic atom, the energy along a less that along c is made of −0.358 from spin–orbit coupling in second variation and +0.006 from the dipolar fields between the atoms (without a sample's shape). Half the change in each element's spin–orbit energy is Rb +0.006, V −0.234, Br −0.116. That splits what two elements cause together equally between them, and would add up to the first part if second order were exact.", "Orbital moments are means over a site's atoms, projected on orthogonalised (Löwdin) atomic orbitals, in second variation, and positive where parallel to the atom's spin.", "The anisotropy field 2|K|/M would be 6.1 T, but no field, magnetic hardness or energy product is given as a value where μ₀M is under 0.2 T.", "The dipolar part is summed over the spin density of the run without spin–orbit coupling. It leaves out each atom's field on itself, taking an atom to be all the points that lie nearest to it. With touching spheres as the atoms, it would be +0.005 meV per magnetic atom, in place of +0.006.", "In its projected form, r²SCAN sees the spin density only along the direction that is being tested, so a tilt of the spins away from that direction has no exchange field.", "The finest k-mesh has 256 points, with a smearing of 0.05 eV. The directions are compared by their free energies at that smearing. The PAW data and the cutoff, of 429 eV, are the defaults of the DFT code.", "The remaining notes are on the crystal's structure and ground state.", "The magnetic order is undecided, since the lowest states are too close to rank with confidence.", "The gap depends on the order: in r²SCAN+U+rVV10 and on the same k-points, another state, with opposed spins and no net moment, has a gap that is 0.22 eV wider."]}, "run_times": {"this_property": ["r²SCAN single point (28 atoms, 32 k-points, spin-polarised): 21 s on 8 vCPUs (Intel Xeon).", "NumPy and SciPy, dipolar sum over the spin density: 28 s on 8 vCPUs (Intel Xeon).", "r²SCAN single point with force-theorem magnetic anisotropy, continued from the converged state, 2 runs (28 atoms, 32 k-points, spin-polarised): 51 s and 2.0 min (256-point k-mesh for the non-self-consistent bands) on 8 vCPUs (Intel Xeon).", "Together these used 29 vCPU-minutes."]}}